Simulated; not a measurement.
{"formula": "SrHfSe3", "space_group": "Pnma", "property": "band gap", "method": {"name": "HSE06, without phonons or spin–orbit coupling, but for the values that name the coupling", "program": "dft", "known_error": "In our tests on 150 semiconductors to which it gave 1 to 4 eV, HSE06 missed the measured gap by 0.3 eV on average, and was up to about 1 eV too narrow in ionic ones."}, "notes": ["The change that spin–orbit coupling makes to the gap is from HSE06 made self-consistent with it.", "HSE06's band edges weren't searched for again with the coupling, so its gap with that may really be narrower.", "In our tests on 16 gaps under 4 eV, HSE06 with the coupling was 0.2 eV narrower than measured on average, and it can be 1 eV narrower in an ionic crystal."], "caution": "The crystal's structure or ground state is in some doubt; see the notes after the results.", "values": {"band_gap_eV": 1.77, "gap_type": "direct", "valence_top_at": "Γ", "conduction_bottom_at": "Γ", "least_direct_gap_eV": 1.77, "band_gap_with_spin_orbit_eV": 1.56, "least_direct_gap_with_spin_orbit_eV": 1.56}, "structure": {"cell": {"a": 7.41, "b": 10.129, "c": 6.945}, "sites": [["Sr", "4c", 0.0899, 0.25, 0.469], ["Hf", "4a", 0, 0, 0], ["Se", "4c", 0.484, 0.25, 0.6039], ["Se", "8d", 0.1922, 0.551, 0.6853]], "relaxed_in": "r²SCAN+rVV10", "starting_structure": "a calculated one from the Open Quantum Materials Database"}, "ground_state": {"method": "r²SCAN+rVV10", "program": "dft", "energy_above_hull_meV_per_atom": 25, "band_gap_eV": 1.38, "band_gap_with_spin_orbit_eV": 1.17, "magnetic_order": "none"}, "notes_on_the_results": {"notes": ["The remaining notes are on the crystal's structure and ground state.", "The ground state's band edges weren't searched for again with spin–orbit coupling, so its gap with that may be too wide."]}, "run_times": {"this_property": ["HSE06 single point with band energies (20 atoms, 36 k-points, bands at 7 k-points): 36 s on 32 vCPUs (Intel Xeon).", "HSE06 single point (20 atoms, 8 k-points): 24 s on 16 vCPUs (Intel Xeon).", "HSE06+SOC single point (20 atoms, 8 k-points): 2.4 min on 32 vCPUs (Intel Xeon).", "Together these used 1.7 vCPU-hours."]}}